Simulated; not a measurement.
{"formula": "GdSi2", "space_group": "P6/mmm", "property": "Bader charges", "method": {"name": "r²SCAN, with Bader's analysis of the density", "program": "our DFT code", "known_error": "In our tests on over 100 crystals, our DFT code's and VASP's mean charges of an element differed by 0.01 e in the median, and by about 0.3 e at most, in perchlorates, where our DFT code's match a calculation with all the electrons."}, "notes": ["A Bader charge is not an oxidation state: in a salt it's usually smaller, and in an alloy it also counts how the atoms share the space.", "Our own script averages the atoms' charges, and gives any maximum of the density on a bond between two like atoms of a non-metal or metalloid to those atoms.", "Electrons between the atoms, as in an electride, count as an atom's unless the density has a maximum there.", "The remaining notes are on the crystal's structure and ground state.", "r²SCAN can choose the wrong magnetic order in a metal."], "structure": {"cell": {"a": 4.061, "c": 4.058}, "sites": [["Gd", "1a", 0, 0, 0], ["Si", "2d", "1/3", "2/3", 0.5]], "relaxed_in": "r²SCAN", "starting_structure": "a calculated one from the Materials Project"}, "values": {"mean_charges_e": {"Gd": 1.46, "Si": -0.73}, "mean_basin_volumes_Å3": {"Gd": 17.6, "Si": 20.2}}, "ground_state": {"method": "r²SCAN", "program": "our DFT code", "energy_above_hull_meV_per_atom": 46, "magnetic_order": "antiferromagnetic"}, "notes_on_the_results": {"notes": ["The remaining notes are on the crystal's structure and ground state.", "Another structure of this formula, one from the Materials Project in space group I4_1/amd, lies 5 meV per atom below the crystal."]}, "run_times": {"this_property": ["Our DFT code, r²SCAN single point with Bader charges (6 atoms, 864 k-points, spin-polarised): 28 s on 4 vCPUs (AMD EPYC)."]}}